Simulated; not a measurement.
{"title": "Selective deposition: binding and first reactions of Ru(EtCp)₂ [bis(ethylcyclopentadienyl)ruthenium] on W(110), with half a layer of O in threefold hollows (2×1)", "notation": "A star marks what is bound to the surface. EtCp is ethylcyclopentadienyl.", "series": [{"series": "Selective deposition: Ru(EtCp)₂ [bis(ethylcyclopentadienyl)ruthenium] on each surface", "what_changes": "the surface"}, {"series": "Selective deposition: each precursor on W(110), with half a layer of O in threefold hollows (2×1)", "what_changes": "the precursor"}], "method": {"slab": "The slab was cut from the bulk crystal, with 4 atomic layers. The lowest 2 are held at the bulk's places. For this record DFT relaxed all but the 32 held atoms of the slab's 72 (W₆₄O₈), in a periodic cell of 10.95 by 10.95 Å at 109° (1.13 nm²) that is 30 Å high.", "dft": "Plane-wave PAW DFT, with a cutoff of 540 eV (around which the plane waves fade out), a 3×3 mesh of k-points centred on Γ, Gaussian smearing of 0.2 eV and a dipole correction. Each gas is one molecule in a box, at the same cutoff. Structures were converged on r²SCAN+rVV10's own forces, to 0.03 eV/Å unless a doubt says otherwise, by our optimiser, in which a learned potential only chooses the next point. Each energy is then a single point with a search for lower electronic states, magnetic ones included. The values in optB88-vdW, rev-vdW-DF2 and RPBE are such single points on r²SCAN+rVV10's structures, and not those methods' own minima or saddles. RPBE has no dispersion term, so can put a state that dispersion binds, as it does a large adsorbed molecule, far too high.", "search_for_poses": "Poses of the whole molecule were proposed by the learned potential PET-MAD-S 1.6.0 and another learned potential, from 240 starts and by brief heating. DFT relaxed 7 of the lowest. The bound state is the lowest that stayed whole, of those and of the reactions' own starts, and a lower one may exist.", "search_for_reactions": "The sorts of reaction were chosen by rule, from the molecule's groups and the face's sites. Each was searched with the potential PET-MAD (PET-MAD-S 1.6, learned from r²SCAN without spin), with D3(BJ) added, from many docked starts at a few sites of each kind and from the lowest poses, by climbing from half-made bonds and by driving them. DFT followed the likeliest paths of the likeliest sorts, going by their tops and by how firmly their products are held. A product is its own path's, and a lower one may lie at another site. A saddle has a negative curvature in DFT, and was followed down on both sides. No barrier was searched for between the gas, the bound state and a path's own start. A lower path, or another reaction altogether, may exist.", "warnings": "The optimiser's points go through the program's interface for dynamics, which can warn of a trajectory's energy whenever the search jumps to an unrelated structure. A real change of electronic state at a given structure shows against its single point, and is then listed as a doubt.", "states": "All of these are r²SCAN+rVV10's, unless a key names another method. An atom's number is its place in the cell, and a bonded neighbour is any atom within about 1.3 times the sum of the covalent radii, which at a saddle can be a mere contact. Energies count from the surface before the step, with any arriving gas far away. An imaginary wavenumber is from DFT's curvature along a direction that the optimiser's model gave, so its size is a lower limit. Where a molecule has no bound empty level, its LUMO is a state of its box. A d band's centre is taken from 10 eV below the Fermi level to 5 eV above. The dipole is the whole cell's, and is positive where its positive end is on top. Lists of vibrations hold the other atoms still, and so can give a smaller imaginary one. Positions are those of the molecule and the atoms that hold it, with the vacuum along +z."}, "known_errors": ["This method's transition states missed our check against measurements: r²SCAN+rVV10 put 18 of 19, mostly of small molecules on silicon and metals, lower against the gas than experiments do, and was off by 0.38 eV on average (76% of their mean size, or 3.7 decades in a rate at 250 °C), and rev-vdW-DF2 by 0.30 eV (59%). A second check judged r²SCAN+rVV10's mean errors by pass marks that we fixed beforehand. Its measurements are mostly of small molecules, and its desorptions mostly of weakly bound ones, near 200 K. The 55 free-energy barriers to desorption from metals were 22% off, mostly too high, which passes, but is no better than guessing one value for all (rev-vdW-DF2 was 30% off, mostly too low, and misses). Without Au and Ag r²SCAN+rVV10's error is 32%, which would miss. The 31 on bare oxides and graphite were 18% off, which passes (rev-vdW-DF2 was 29% off, and misses). The 20 prefactors of desorption were 1.5 decades off, mostly too high, which only just passes, but is no better than guessing one value for all. The 16 free-energy barriers to a first reaction on metals were 26% off, mostly too low, which misses (rev-vdW-DF2 was 26% off, mostly too low, and misses). The 14 free-energy barriers to a layer's decomposition on metals were 51% off, mostly too high, which misses, and is no better than guessing one value for all (rev-vdW-DF2 was 50% off, and misses). The worst was four times too high, in a perfect layer that left its fragments no free site, and 3 more layers gave no value. The 10 chances that a precursor reacts at a collision were 4.2 decades off, too high in 8, which misses, and is no better than guessing one value for all (rev-vdW-DF2 was 4.0 decades off, too high in 8, and misses). About half of those references are our estimates from the dose that saturates a face, whereas the calculation is for its best site. The 12 chances that H₂ or CH₄ reacts at a collision with a metal were 1.6 decades off, too high in 12, which passes (rev-vdW-DF2 was 1.0 decades off, too high in 10, and passes). The 43 full layers' densities were 27% off, which misses. On metals the outcome was right for 42 of 43 molecules that react on heating, and 18 of 27 that leave whole, which misses. Another 5 of its slowest cases hadn't ended. No rate was checked for a precursor of Mo, Ru or Hf, on a native oxide, or for any precursor on a layer.", "In r²SCAN+rVV10, 39 bound states moved by 0.02 eV on average (1% of the binding), and by 0.2 eV at most. The tops of 34 fastest reactions moved by 0.11 eV (11% of the barrier): four were lower by 0.1 to 0.5 eV, and three were higher, the worst by 0.8 and 1.2 eV. Once a slower reaction's top fell by 0.5 eV, which made it the fastest. Both searches share their potentials and their rules for sites, so they can miss the same path.", "Outside the rates, energies are electronic ones, extrapolated to no smearing, with no zero-point, thermal or entropy terms and no spin–orbit coupling. They hold for this slab and coverage, and the slab's size wasn't varied for this case.", "The face is one ideal slab, without steps, defects or impurities other than any that its description names, and it carries one such molecule in each cell.", "These are calculated steps on ideal slabs, and no forecast of whether or where a film grows, even where the methods agree. A rule that we built on such steps called 22 of 50 published cases of selective deposition rightly (44%), where always saying “no selectivity” gets 25."], "binding": {"value": {"quantity": "adsorption energy, which is negative where it binds. With its sign turned it's the barrier to desorption, if none lies in the way of adsorption", "eV": {"r²SCAN+rVV10": -1.05, "optB88-vdW": -1.07, "rev-vdW-DF2": -0.85, "RPBE": 0.49}, "agreement": "The slab's 3 methods with dispersion agree on the sign, and span 0.22 eV, or 21% of r²SCAN+rVV10's value. RPBE, without dispersion, has the opposite sign to r²SCAN+rVV10."}, "relaxed_poses_above_the_lowest_in_r²SCAN+rVV10_eV": "0.00, 0.01, 0.02, 0.04, 0.05, 0.06, 0.81. These are the relaxations' own energies, before any search for a lower magnetic state.", "held_by": "no bond or hydrogen bond, going by distances", "shortest_distances_Å": {"its H to the face's W": 2.67}, "states": {"the surface alone": {"bonded_neighbours_Å": {"W58": "O70 2.04, 10 W at 2.63 to 3.19", "W59": "O71 2.04, 10 W at 2.63 to 3.20"}, "bader_charges_e": {"W58": 0.38, "W59": 0.38}, "work_function_eV": 5.13, "d_band_centres_from_the_fermi_level_eV": {"W58": -0.55, "W59": -0.55}, "dipole_e_Å": 0.0}, "the free molecule": {"bonded_neighbours_Å": {"Ru73": "10 C at 2.18 to 2.19", "C94": "H103 1.08, C95 1.43, C91 1.43, Ru73 2.18", "H99": "C92 1.10"}, "bader_charges_e": {"Ru73": 0.66, "C94": -0.12, "H99": -0.01}, "homo_lumo_gap_eV": {"r²SCAN+rVV10": 4.27}}, "the bound molecule": {"bonded_neighbours_Å": {"W58": "O70 2.07, 10 W at 2.62 to 3.20", "W59": "O71 2.05, 10 W at 2.63 to 3.20", "Ru73": "10 C at 2.16 to 2.19", "C94": "H103 1.08, C95 1.44, C91 1.44, Ru73 2.16", "H99": "C92 1.11"}, "bader_charges_e": {"W58": 0.39, "W59": 0.39, "Ru73": 0.67, "C94": -0.18, "H99": -0.04, "sum over the atoms from the gas": 0.07}, "work_function_eV": 4.38, "dipole_e_Å": 0.46}}, "vibrations": {"method": "r²SCAN+rVV10, harmonic, with imaginary wavenumbers written as negative", "moving_atoms": "C14H18Ru", "zero_point_energy_less_the_reactants_eV": -0.01, "wavenumbers_per_cm": [3236, 3232, 3232, 3222, 3219, 3213, 3204, 3186, 3105, 3098, 3094, 3090, 3045, 3034, 3023, 3019, 2986, 2797, 1499, 1497, 1489, 1486, 1481, 1473, 1467, 1432, 1417, 1408, 1400, 1393, 1392, 1386, 1374, 1366, 1333, 1319, 1286, 1268, 1244, 1238, 1220, 1204, 1088, 1084, 1073, 1069, 1066, 1060, 1055, 1050, 1031, 1024, 989, 986, 916, 905, 894, 887, 878, 863, 852, 839, 832, 822, 815, 810, 791, 786, 640, 634, 614, 605, 594, 584, 484, 457, 432, 422, 394, 383, 376, 340, 274, 265, 232, 224, 175, 172, 127, 101, 89, 65, 57, 45, 36, 31, 17, 12, -5]}, "positions_Å": "W58 8.11 7.82 12.67; W59 7.20 10.41 12.67; Ru73 7.58 6.59 17.88; C74 8.85 5.49 19.26; C75 9.47 6.75 18.95; C76 10.82 6.96 18.32; C77 11.25 5.86 17.36; C78 8.58 7.78 19.40; C79 7.43 7.17 19.98; C80 7.59 5.75 19.89; H81 9.26 4.52 19.04; H82 10.80 7.93 17.80; H83 11.56 7.06 19.12; H84 11.36 4.90 17.87; H85 12.21 6.10 16.90; H86 10.52 5.73 16.55; H87 8.77 8.84 19.31; H88 6.58 7.68 20.40; H89 6.90 5.01 20.24; C90 5.78 7.02 16.70; C91 6.87 7.83 16.22; C92 6.92 9.32 16.16; C93 6.06 10.04 17.19; C94 7.89 6.93 15.76; C95 7.44 5.58 15.96; C96 6.13 5.65 16.54; H97 4.85 7.39 17.09; H98 7.97 9.65 16.23; H99 6.58 9.64 15.16; H100 6.35 9.75 18.21; H101 5.01 9.80 17.06; H102 6.18 11.12 17.10; H103 8.87 7.22 15.42; H104 7.99 4.68 15.75; H105 5.51 4.80 16.78"}, "reactions": [{"sort": "scission of one of its C–H bonds on the face's metal atoms", "equation": "Ru(EtCp)₂ → C₁₄H₁₇Ru* + H*, by C–H scission, on the face's metal atoms", "reacting_bonds": {"where_the_path's_search_began": "at a C bonded to two C, one H and one Ru, over one W atom", "bonds_to_break": ["C79–H88"], "pairs_that_the_search_drew_together": ["H88–W51", "C79–W51"]}, "outcome": "One saddle was found on the path.", "values": [{"quantity": "barrier, from the bound molecule to the highest saddle", "eV": {"r²SCAN+rVV10": 0.55, "optB88-vdW": 0.67, "rev-vdW-DF2": 0.59, "RPBE": 1.15}, "agreement": "The slab's 3 methods with dispersion span 0.12 eV, or 22% of r²SCAN+rVV10's value."}, {"quantity": "energy of the highest saddle, from the reactants apart", "eV": {"r²SCAN+rVV10": -0.49, "optB88-vdW": -0.4, "rev-vdW-DF2": -0.26, "RPBE": 1.64}, "agreement": "The slab's 3 methods with dispersion agree on the sign, and span 0.23 eV, or 47% of r²SCAN+rVV10's value. RPBE, without dispersion, has the opposite sign to r²SCAN+rVV10."}, {"quantity": "reaction energy with all the products on the surface, from the reactants apart", "eV": {"r²SCAN+rVV10": -1.48, "optB88-vdW": -1.26, "rev-vdW-DF2": -1.13, "RPBE": 0.94}, "agreement": "The slab's 3 methods with dispersion agree on the sign, and span 0.35 eV, or 24% of r²SCAN+rVV10's value. RPBE, without dispersion, has the opposite sign to r²SCAN+rVV10."}], "states": [{"state": "the path's start", "is": "a minimum", "energy_eV": -1.02, "lengths_Å": {"C79–H88": 1.09, "H88–W51": 2.43, "C79–W51": 2.88}, "bonded_neighbours_Å": {"W51": "O67 2.10, 10 W at 2.62 to 3.23", "C79": "H88 1.09, C80 1.44, C78 1.44, Ru73 2.16", "H88": "C79 1.09"}, "bader_charges_e": {"W51": 0.42, "C79": -0.21, "H88": 0.04, "sum over the atoms from the gas": 0.09}, "work_function_eV": 4.25, "dipole_e_Å": 0.54}, {"state": "the saddle", "is": "a saddle", "energy_eV": -0.49, "lengths_Å": {"C79–H88": 1.47, "H88–W51": 1.84, "C79–W51": 2.29}, "imaginary_wavenumber_per_cm": 1094, "bonded_neighbours_Å": {"W51": "H88 1.84, O67 2.15, C79 2.29, 10 W at 2.59 to 3.25", "C79": "C80 1.46, C78 1.46, Ru73 2.26, W51 2.29", "H88": "W51 1.84"}, "bader_charges_e": {"W51": 0.61, "C79": -0.44, "H88": -0.07, "sum over the atoms from the gas": -0.19}, "work_function_eV": 4.03, "dipole_e_Å": 0.67}, {"state": "the path's end", "is": "a minimum", "energy_eV": -1.48, "lengths_Å": {"C79–H88": 2.6, "H88–W51": 2.11, "C79–W51": 2.22}, "bonded_neighbours_Å": {"W51": "H88 2.11, O67 2.11, C79 2.22, 10 W at 2.63 to 3.30", "C79": "C78 1.47, C80 1.47, Ru73 2.22, W51 2.22, W63 2.50", "H88": "W50 1.85, W62 2.08, W51 2.11"}, "bader_charges_e": {"W51": 0.78, "C79": -0.55, "H88": -0.43, "sum over the atoms from the gas": -0.69}, "work_function_eV": 4.0, "dipole_e_Å": 0.69, "other_bonds_since_the_reactants": "W50–H88, W62–H88 and W63–C79 formed"}], "vibrations_at_its_top": {"method": "r²SCAN+rVV10, harmonic, with imaginary wavenumbers written as negative", "moving_atoms": "C14H18ORu", "zero_point_energy_less_the_reactants_eV": -0.16, "wavenumbers_per_cm": [3235, 3232, 3221, 3221, 3214, 3208, 3207, 3103, 3098, 3085, 3080, 3055, 3026, 3018, 3013, 3010, 2983, 1588, 1498, 1498, 1488, 1482, 1479, 1478, 1471, 1452, 1418, 1402, 1397, 1389, 1387, 1375, 1360, 1335, 1329, 1292, 1285, 1244, 1243, 1231, 1225, 1168, 1082, 1071, 1069, 1067, 1065, 1060, 1055, 1032, 1015, 990, 986, 924, 909, 902, 893, 874, 860, 847, 841, 838, 834, 818, 813, 788, 775, 676, 645, 609, 605, 597, 576, 548, 490, 454, 445, 440, 410, 396, 380, 370, 353, 341, 278, 251, 233, 221, 201, 190, 166, 129, 121, 102, 81, 74, 60, 39, 34, 26, 13, -1095]}, "positions_Å": {"the saddle": "W51 5.34 0.01 12.78; Ru73 5.45 -0.12 16.92; C74 3.27 -0.04 16.92; C75 3.78 1.29 16.77; C76 3.43 2.48 17.59; C77 2.28 3.26 16.96; C78 4.55 1.31 15.57; C79 4.46 0.02 14.89; C80 3.73 -0.83 15.83; H81 2.66 -0.39 17.73; H82 3.17 2.16 18.61; H83 4.31 3.13 17.68; H84 2.56 3.63 15.97; H85 1.99 4.11 17.58; H86 1.40 2.62 16.82; H87 5.10 2.18 15.23; H88 5.38 -0.98 14.34; H89 3.51 -1.87 15.68; C90 7.38 -1.16 17.04; C91 7.59 0.22 17.36; C92 8.57 1.12 16.68; C93 8.17 2.59 16.62; C94 6.79 0.51 18.51; C95 6.11 -0.69 18.90; C96 6.48 -1.72 17.99; H97 7.82 -1.68 16.20; H98 9.53 1.03 17.20; H99 8.75 0.74 15.67; H100 8.03 3.01 17.62; H101 7.23 2.70 16.07; H102 8.93 3.18 16.11; H103 6.72 1.46 19.01; H104 5.43 -0.79 19.73; H105 6.13 -2.74 18.01", "the path's end": "W50 6.29 -2.51 12.69; W51 5.36 0.06 12.84; W62 3.63 -2.62 12.70; W63 2.73 -0.01 12.76; Ru73 5.19 0.57 16.68; C74 3.01 0.50 16.72; C75 3.41 1.85 16.53; C76 3.08 3.03 17.38; C77 1.90 3.83 16.82; C78 4.16 1.89 15.31; C79 4.23 0.56 14.68; C80 3.52 -0.28 15.66; H81 2.43 0.13 17.56; H82 2.86 2.69 18.40; H83 3.96 3.68 17.45; H84 2.15 4.25 15.84; H85 1.63 4.65 17.48; H86 1.02 3.19 16.68; H87 4.73 2.77 15.04; H88 5.10 -1.75 13.89; H89 3.37 -1.35 15.57; C90 7.25 -0.21 16.80; C91 7.26 1.15 17.25; C92 8.13 2.24 16.70; C93 7.56 3.65 16.83; C94 6.38 1.23 18.38; C95 5.86 -0.08 18.63; C96 6.39 -0.97 17.65; H97 7.78 -0.59 15.94; H98 9.10 2.19 17.21; H99 8.34 2.02 15.65; H100 7.42 3.93 17.88; H101 6.59 3.72 16.33; H102 8.23 4.38 16.38; H103 6.16 2.12 18.95; H104 5.17 -0.34 19.42; H105 6.19 -2.03 17.57"}}, {"sort": "scission of one of its C–H bonds at the face's O", "equation": "Ru(EtCp)₂ → C₁₄H₁₇Ru* + H*, by C–H scission, with the H going to the face's O", "reacting_bonds": {"where_the_path's_search_began": "at a C bonded to two C, one H and one Ru, with the molecule's H brought to an O atom bonded to three W, and its C to a W atom bonded to one O and ten W", "bonds_to_form": ["H88–O72"], "bonds_to_break": ["C79–H88"], "pairs_that_the_search_drew_together": ["C79–W60"]}, "outcome": "One saddle was found on the path.", "values": [{"quantity": "barrier, from the bound molecule to the highest saddle", "eV": {"r²SCAN+rVV10": 0.47, "optB88-vdW": 0.5, "rev-vdW-DF2": 0.44, "RPBE": 0.91}, "agreement": "The slab's 3 methods with dispersion span 0.06 eV, or 13% of r²SCAN+rVV10's value."}, {"quantity": "energy of the highest saddle, from the reactants apart", "eV": {"r²SCAN+rVV10": -0.58, "optB88-vdW": -0.57, "rev-vdW-DF2": -0.41, "RPBE": 1.4}, "agreement": "The slab's 3 methods with dispersion agree on the sign, and span 0.17 eV, or 29% of r²SCAN+rVV10's value. RPBE, without dispersion, has the opposite sign to r²SCAN+rVV10."}, {"quantity": "reaction energy with all the products on the surface, from the reactants apart", "eV": {"r²SCAN+rVV10": -0.87, "optB88-vdW": -0.78, "rev-vdW-DF2": -0.62, "RPBE": 1.31}, "agreement": "The slab's 3 methods with dispersion agree on the sign, and span 0.25 eV, or 29% of r²SCAN+rVV10's value. RPBE, without dispersion, has the opposite sign to r²SCAN+rVV10."}], "notes": ["Where two minima follow each other on the path, the saddle between them wasn't located. They can differ in conformation or in bonding."], "states": [{"state": "the saddle", "is": "a saddle", "energy_eV": -0.58, "lengths_Å": {"H88–O72": 1.87, "C79–H88": 1.7, "C79–W60": 2.24}, "angles_deg": {"C79–H88–O72": 101}, "imaginary_wavenumber_per_cm": 335, "bonded_neighbours_Å": {"W60": "O72 2.15, C79 2.24, 10 W at 2.62 to 3.29", "O72": "W64 2.01, W61 2.04, W60 2.15", "C79": "C80 1.46, C78 1.46, W60 2.24, Ru73 2.25", "H88": "Ru73 1.61"}, "bader_charges_e": {"W60": 0.62, "O72": -1.17, "C79": -0.37, "H88": 0.1, "sum over the atoms from the gas": 0.19}, "work_function_eV": 3.11, "dipole_e_Å": 1.25, "other_bonds_since_the_reactants": "Ru73–H88 formed"}, {"state": "the path's end", "is": "a minimum", "energy_eV": -0.87, "lengths_Å": {"H88–O72": 1.02, "C79–H88": 2.41, "C79–W60": 2.21}, "bonded_neighbours_Å": {"W60": "O72 2.19, C79 2.21, 10 W at 2.58 to 3.28", "O72": "H88 1.02, W64 2.08, W61 2.13, W60 2.19", "C79": "C80 1.45, C78 1.46, W60 2.21, W56 2.62, Ru73 2.27", "H88": "O72 1.02"}, "bader_charges_e": {"W60": 0.57, "O72": -1.25, "C79": -0.49, "H88": 0.56, "sum over the atoms from the gas": 0.23}, "work_function_eV": 3.68, "dipole_e_Å": 0.89, "other_bonds_since_the_reactants": "W56–C79 formed"}]}, {"sort": "scission of its Ru–EtCp bond", "equation": "Ru(EtCp)₂ → Ru(EtCp)* + EtCp*", "reacting_bonds": {"where_the_path's_search_began": "with the molecule's Ru brought to an O atom bonded to three W, and its C to a W atom bonded to one O and ten W", "bonds_to_break": ["Ru73–C74", "Ru73–C75", "Ru73–C78", "Ru73–C79", "Ru73–C80"], "pairs_that_the_search_drew_together": ["Ru73–O65", "C75–W49"]}, "outcome": "Three saddles were found on the path. The product has a lower form, which a learned potential found and DFT relaxed, and the way to it wasn't calculated. The reaction energy is that form's.", "doubts": ["Some of these results are doubtful; see the notes after them."], "values": [{"quantity": "barrier, from the bound molecule to the highest saddle", "eV": {"r²SCAN+rVV10": 1.28, "optB88-vdW": 1.24, "rev-vdW-DF2": 1.29, "RPBE": 2.47}, "agreement": "The slab's 3 methods with dispersion span 0.05 eV, or 4% of r²SCAN+rVV10's value."}, {"quantity": "energy of the highest saddle, from the reactants apart", "eV": {"r²SCAN+rVV10": 0.23, "optB88-vdW": 0.17, "rev-vdW-DF2": 0.44, "RPBE": 2.96}, "agreement": "The slab's 3 methods with dispersion agree on the sign, and span 0.27 eV, or 117% of r²SCAN+rVV10's value. RPBE, without dispersion, has the same sign as r²SCAN+rVV10."}, {"quantity": "reaction energy with all the products on the surface, from the reactants apart", "eV": {"r²SCAN+rVV10": -1.91, "optB88-vdW": -1.71, "rev-vdW-DF2": -1.52, "RPBE": 1.29}, "agreement": "The slab's 3 methods with dispersion agree on the sign, and span 0.39 eV, or 20% of r²SCAN+rVV10's value. RPBE, without dispersion, has the opposite sign to r²SCAN+rVV10."}], "notes": ["Where two minima follow each other on the path, the saddle between them wasn't located. They can differ in conformation or in bonding."], "states": [{"state": "saddle 1", "is": "a saddle", "energy_eV": 0.23, "lengths_Å": {"Ru73–C74": 2.49, "Ru73–C75": 2.25, "Ru73–C78": 2.16, "Ru73–C79": 2.18, "Ru73–C80": 2.28, "Ru73–O65": 2.62, "C75–W49": 3.49}, "imaginary_wavenumber_per_cm": 390, "bonded_neighbours_Å": {"W49": "O65 2.13, C74 2.37, 10 W at 2.64 to 3.34", "O65": "W53 2.02, W54 2.04, W49 2.13", "Ru73": "10 C at 2.12 to 2.49", "C74": "H81 1.12, C80 1.47, C75 1.49, W49 2.37, Ru73 2.49", "C75": "C78 1.42, C74 1.49, C76 1.49, Ru73 2.25", "C78": "H87 1.08, C75 1.42, C79 1.43, Ru73 2.16", "C79": "H88 1.08, C80 1.41, C78 1.43, Ru73 2.18", "C80": "H89 1.08, C79 1.41, C74 1.47, Ru73 2.28"}, "bader_charges_e": {"W49": 0.59, "O65": -1.17, "Ru73": 0.79, "C74": -0.3, "C75": -0.09, "C78": -0.11, "C79": -0.1, "C80": -0.11, "sum over the atoms from the gas": 0.2}, "work_function_eV": 3.36, "dipole_e_Å": 1.09}, {"state": "the settled product", "bonded_neighbours_Å": {"W49": "O65 2.20, C74 2.41, 10 W at 2.62 to 3.28", "O65": "W53 2.02, W54 2.08, W49 2.20, Ru73 2.16", "Ru73": "O65 2.16, C96 2.21, C90 2.22, C95 2.23, C94 2.27, C91 2.32, W53 2.56, W58 2.59, W54 2.90, W57 2.93", "C74": "H81 1.10, C75 1.46, C80 1.47, W49 2.41, W61 2.50", "C75": "C78 1.38, C74 1.46, C76 1.49", "C78": "H87 1.08, C75 1.38, C79 1.41", "C79": "H88 1.08, C80 1.39, C78 1.41", "C80": "H89 1.10, C79 1.39, C74 1.47, W50 2.51"}, "bader_charges_e": {"W49": 0.52, "O65": -1.14, "Ru73": 0.19, "C74": -0.35, "C75": -0.03, "C78": -0.02, "C79": 0.0, "C80": -0.2}, "work_function_eV": 3.89, "dipole_e_Å": 0.76}], "notes_on_the_results": {"doubts": ["Ru73–C75 and Ru73–C80 parted between intermediate 1 and intermediate 2, where no saddle was located, so the saddles given are those of other parts of the step."]}}], "rates": {"about": "Rates are by transition-state theory, from each named method's energies on r²SCAN+rVV10's structures, with a value for each temperature. The spread is the range of the methods' logarithms. rev-vdW-DF2 and optB88-vdW are close kin, so their agreement shows little. Gases are ideal, with their translation, rigid rotation, symmetry number and spin. Calculated vibrations are r²SCAN+rVV10's harmonic ones, of the whole molecule and of the surface's light atoms that it engages. A small imaginary one counts as real, and any under 50 cm⁻¹ is raised to that. Estimated vibrations come from a rule of ours, which turns a gas's rigid motions into soft vibrations and is fitted to calculated ones, so their prefactors are only typical ones. On 919 calculated states, most of them outside that fit, it misses the free energy's thermal part by 12% on average (about 13-fold in a rate at 280 °C), and by far more with bulky ligands, so it's shifted to match a like calculated state where there is one. Every site is taken to cover 0.2 nm², to match the calculated one, to ignore its neighbours and to trap each molecule that strikes it while it's empty. Desorption follows from that by detailed balance. “At once” marks a constant over kT/h, about 10¹³ s⁻¹, where this theory fails and no spread is given. A reaction's rate is how fast an unreacted site is converted for good, if that were its only reaction. A product can fall back until its by-product leaves, or until a further step uses it up, which is assumed to take a second. Only the time that a site spends unreacted is counted, so a rate can exceed that step's. An H atom that splits off an arriving molecule on a metal is assumed not to return. The rate includes the wait for a molecule, so it can't exceed the collisions, and methods that all reach that limit may still differ on the barrier. Tunnelling, other conformers and a weakly bound molecule's free gliding are left out, so the spread isn't the whole error. These are single steps on an ideal face, and not rates of growth.", "celsius": [150, 250, 350, 450], "gas_pressure_Pa": 10, "log10_collisions_with_a_site_per_second": [4.2, 4.1, 4.1, 4.1], "the_whole_molecule": {"vibrations": "calculated", "entropy_of_adsorption_J_per_mol_K_at_250_C_and_1_bar": -177, "desorption": {"log10_prefactor_per_second_at_250_C": 17.2, "arrhenius_activation_energy_eV_at_250_C": {"r²SCAN+rVV10": 0.96, "rev-vdW-DF2": 0.75, "optB88-vdW": 0.98}, "log10_rate_constant_per_second": {"r²SCAN+rVV10": [5.8, 8.0, 9.4, 10.4], "rev-vdW-DF2": [8.1, 9.9, 11.0, 11.8], "optB88-vdW": [5.4, 7.7, 9.2, 10.3], "spread": [2.7, 2.2, 1.8, 1.5]}}, "log10_share_of_sites_taken_if_it_did_not_react": {"r²SCAN+rVV10": [-1.6, -3.8, -5.3, -6.4], "rev-vdW-DF2": [-4.0, -5.8, -6.9, -7.8], "optB88-vdW": [-1.3, -3.6, -5.1, -6.2], "spread": [2.7, 2.2, 1.8, 1.6]}}, "reactions": [{"equation": "Ru(EtCp)₂ → C₁₄H₁₇Ru* + H*, by C–H scission, on the face's metal atoms", "note": "By r²SCAN+rVV10 at 250 °C its H could return within a second, so its rate holds only if that H is carried off.", "vibrations": "calculated", "over_its_transition_state_from_the_bound_molecule": {"log10_prefactor_per_second_at_250_C": 12.4, "arrhenius_activation_energy_eV_at_250_C": {"r²SCAN+rVV10": 0.44, "rev-vdW-DF2": 0.47, "optB88-vdW": 0.55}, "log10_rate_constant_per_second": {"r²SCAN+rVV10": [7.2, 8.2, 8.9, 9.4], "rev-vdW-DF2": [6.8, 7.9, 8.6, 9.1], "optB88-vdW": [5.9, 7.1, 8.0, 8.6], "spread": [1.3, 1.1, 0.9, 0.8]}}, "log10_reverse_rate_constant_per_second": {"r²SCAN+rVV10": [1.6, 3.8, 5.3, 6.4], "rev-vdW-DF2": [2.9, 4.9, 6.3, 7.2], "optB88-vdW": [3.1, 5.1, 6.4, 7.4], "spread": [1.5, 1.3, 1.1, 1.0]}, "log10_chance_that_a_colliding_molecule_reacts_before_it_leaves": {"r²SCAN+rVV10": [0.0, -0.2, -0.7, -1.1], "rev-vdW-DF2": [-1.4, -2.0, -2.4, -2.7], "optB88-vdW": [-0.1, -0.7, -1.3, -1.7], "spread": [1.4, 1.8, 1.7, 1.6]}, "log10_rate_per_site_per_second_if_it_were_the_only_reaction": {"r²SCAN+rVV10": [4.2, 3.9, 3.4, 2.9], "rev-vdW-DF2": [2.8, 2.1, 1.6, 1.3], "optB88-vdW": [4.0, 3.4, 2.8, 2.4], "spread": [1.4, 1.8, 1.8, 1.6]}}, {"equation": "Ru(EtCp)₂ → C₁₄H₁₇Ru* + H*, by C–H scission, with the H going to the face's O", "note": "By r²SCAN+rVV10 at 150 °C its product mostly falls back, so its rate rests on the assumed further step, and would be higher if that is quicker.", "vibrations": "calculated and estimated", "over_its_transition_state_from_the_bound_molecule": {"log10_prefactor_per_second_at_250_C": 12.4, "log10_rate_constant_per_second": {"r²SCAN+rVV10": [8.2, 9.0, 9.6, 10.0], "rev-vdW-DF2": [8.6, 9.3, 9.8, 10.2], "optB88-vdW": [7.9, 8.8, 9.3, 9.8], "spread": [0.7, 0.5, 0.5, 0.4]}}, "log10_rate_per_site_per_second_if_it_were_the_only_reaction": {"r²SCAN+rVV10": [-3.7, -5.7, -7.0, -8.0], "rev-vdW-DF2": [-6.7, -8.1, -9.1, -9.8], "optB88-vdW": [-4.8, -6.6, -7.8, -8.6], "spread": [3.0, 2.4, 2.1, 1.8]}}, {"equation": "Ru(EtCp)₂ → Ru(EtCp)* + EtCp*", "vibrations": "calculated and estimated", "over_its_transition_state_from_the_bound_molecule": {"log10_prefactor_per_second_at_250_C": 12.4, "log10_rate_constant_per_second": {"r²SCAN+rVV10": [-2.1, 0.7, 2.6, 3.9], "rev-vdW-DF2": [-2.1, 0.6, 2.5, 3.9], "optB88-vdW": [-1.6, 1.1, 2.9, 4.2], "spread": [0.5, 0.5, 0.4, 0.3]}}, "log10_rate_per_site_per_second_if_it_were_the_only_reaction": {"r²SCAN+rVV10": [-3.6, -3.1, -2.7, -2.4], "rev-vdW-DF2": [-6.1, -5.1, -4.4, -4.0], "optB88-vdW": [-2.9, -2.5, -2.2, -2.4], "spread": [3.2, 2.6, 2.2, 1.6]}}]}, "run_times": ["placing of the adsorbate's starts, by geometry alone: 5 s on 4 vCPUs (Intel Xeon).", "relaxations with a learned potential, and not DFT, 2 runs (105 atoms): 2 to 38 s each on one shared H100.", "anneals by molecular dynamics, and relaxations with a learned potential, and not DFT, 4 runs (105 atoms): 37 to 75 s each on one shared H100.", "search for poses with the learned potential PET-MAD-S 1.6.0 and D3 (105 atoms): 1,686 s on 16 vCPUs (AMD EPYC).", "r²SCAN+rVV10 relaxation, with the learned potential PET-MAD choosing the steps, 15 runs (72 to 105 atoms): 172 to 1,079 s each on 16 vCPUs (AMD EPYC, Intel Xeon).", "r²SCAN+rVV10 single point, with a search for lower electronic states, 24 runs (72 to 105 atoms): 635 to 2,807 s each on 16 vCPUs (AMD EPYC, Intel Xeon).", "r²SCAN+rVV10 relaxation of a molecule in the DFT code, with the learned potential PET-MAD choosing the steps, 2 runs (33 atoms): 48 to 336 s each on 16 vCPUs (AMD EPYC).", "r²SCAN+rVV10 single point of a molecule in the DFT code, with a search for lower electronic states (33 atoms): 36 s on 16 vCPUs (AMD EPYC).", "search for the step's paths with the learned potential PET-MAD and D3(BJ), 3 runs (105 atoms): 2,930 to 10,551 s each on 16 vCPUs (AMD EPYC).", "r²SCAN+rVV10 search for saddles and their ends in the DFT code, with the learned potential PET-MAD choosing the steps, 3 runs (105 atoms): 5,720 to 22,855 s each on 32 vCPUs (Intel Xeon).", "r²SCAN+rVV10 search for saddles and their ends in the DFT code, with the learned potential PET-MAD choosing the steps, 2 runs (105 atoms): 8,225 to 22,629 s each on 16 vCPUs (AMD EPYC, Intel Xeon).", "rev-vdW-DF2 single point, with a search for lower electronic states, 3 runs (72 to 105 atoms): 419 to 1,011 s each on 16 vCPUs (AMD EPYC, Intel Xeon).", "optB88-vdW single point, with a search for lower electronic states, 3 runs (72 to 105 atoms): 477 to 1,674 s each on 16 vCPUs (AMD EPYC, Intel Xeon).", "RPBE single point, with a search for lower electronic states, 3 runs (72 to 105 atoms): 442 to 1,505 s each on 16 vCPUs (AMD EPYC, Intel Xeon).", "rev-vdW-DF2 single point of a molecule in the DFT code, with a search for lower electronic states (33 atoms): 32 s on 16 vCPUs (AMD EPYC).", "optB88-vdW single point of a molecule in the DFT code, with a search for lower electronic states (33 atoms): 22 s on 16 vCPUs (AMD EPYC).", "RPBE single point of a molecule in the DFT code, with a search for lower electronic states (33 atoms): 24 s on 16 vCPUs (AMD EPYC).", "rev-vdW-DF2 single points on 5 structures in the DFT code, with a search for lower electronic states (105 atoms): 1,910 s on 16 vCPUs (AMD EPYC).", "optB88-vdW single points on 5 structures in the DFT code, with a search for lower electronic states (105 atoms): 2,755 s on 16 vCPUs (AMD EPYC).", "RPBE single points on 5 structures in the DFT code, with a search for lower electronic states (105 atoms): 2,377 s on 16 vCPUs (AMD EPYC).", "rev-vdW-DF2 single points on 3 structures in the DFT code, with a search for lower electronic states, 2 runs (105 atoms): 2,294 to 2,698 s each on 16 vCPUs (Intel Xeon).", "optB88-vdW single points on 3 structures in the DFT code, with a search for lower electronic states, 2 runs (105 atoms): 1,113 to 1,443 s each on 16 vCPUs (AMD EPYC).", "RPBE single points on 3 structures in the DFT code, with a search for lower electronic states, 2 runs (105 atoms): 1,518 to 1,656 s each on 16 vCPUs (AMD EPYC, Intel Xeon).", "r²SCAN+rVV10 force constants by finite differences in the DFT code, 12 runs (33 to 105 atoms): 541 to 20,683 s each on 16 vCPUs (AMD EPYC, Intel Xeon)."]}